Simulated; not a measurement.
{"formula": "CeHICl", "space_group": "P-3m1", "property": "orbital make-up of the electronic states", "method": {"name": "r²SCAN+rVV10, with Löwdin's projections of the states", "program": "our DFT code", "known_error": "In our tests on 61 crystals, our DFT code and VASP agreed within 0.05 eV on a centre and 1 point on a share nine times in ten, but another choice of orbitals often changes a share by 10 to 60% of itself, and typically moves a centre by 0.1 eV, or by 0.3 for an early metal's d and 0.7 for a metal's p."}, "notes": ["Our DFT code projects the states on free atoms' orbitals, made orthogonal by Löwdin's method, and our own script averages over energy, so counts and shares are approximate.", "The values leave out spin–orbit coupling.", "The remaining notes are on the crystal's structure and ground state.", "r²SCAN leaves the 4f electron of trivalent Ce at the Fermi level, which can make an insulator a metal. A partly filled 4f shell has several states in r²SCAN, and a calculation can end in one that is up to 0.1 eV per atom above the lowest.", "Beside the open 4f shell of trivalent Ce, Eu or Yb, the gap in r²SCAN+rVV10 usually opens at the 4f levels, and was 4 to 8 times too narrow in our tests on five oxides.", "With spin–orbit coupling a gap in r²SCAN+rVV10 is usually too narrow, so it needn't be nearer the real one than the gap without.", "r²SCAN+rVV10 can choose the wrong magnetic order, or give one to a crystal that really has none."], "caution": "The crystal's structure or ground state is in some doubt; see the notes after the results.", "values": {"filled_shells": null, "shares_of_the_band_edges_percent": null}, "structure": {"cell": {"a": 4.076, "c": 14.132}, "sites": [["Ce", "2c", 0, 0, 0.2208], ["H", "2d", "1/3", "2/3", 0.2251], ["I", "2d", "1/3", "2/3", 0.6224], ["Cl", "2d", "1/3", "2/3", 0.8996]], "relaxed_in": "r²SCAN+rVV10", "starting_structure": "a calculated one from the Open Quantum Materials Database"}, "ground_state": {"method": "r²SCAN+rVV10", "program": "our DFT code", "energy_above_hull_meV_per_atom": 9, "magnetic_order": "ferromagnetic", "kind_of_order_is_decided_in_this_method": false}, "notes_on_the_results": {"notes": ["A run for this analysis departs from the ground state's: the energy differs by over 25 meV per atom and the gap between the same k-points is 0.29 eV in place of 0.75. So one of the two isn't converged, or they are in different states. For that reason its figures, which follow, don't count as the crystal's values. Filled states per atom, of the shells that this analysis covers, with their centre, and in brackets their mean energies around the 10% and the 90% mark: Ce 5d, 1.8 electrons at −4.18 eV (−10.00 to −2.59); Ce 4f, 1.2 electrons at −0.43 eV (−3.07 to −0.07); H 1s, 1.1 electrons at −3.59 eV (−5.56 to −2.60); I 5p, 5.2 electrons at −3.29 eV (−4.59 to −2.40); Cl 3p, 5.3 electrons at −4.86 eV (−5.62 to −3.80). Energies are from the valence-band top, and states are counted down to −12 eV, or −17 for Ce 5d, I 5p and Cl 3p. A shell may have gaps between its marks, and a little weight in a distant band can pull either one far out. The d shell of Ce is wide enough to take in part of its neighbours' states, so its count can be too high.", "A run for this analysis departs from the ground state's: the energy differs by over 25 meV per atom and the gap between the same k-points is 0.29 eV in place of 0.75. So one of the two isn't converged, or they are in different states. For that reason its figures, which follow, don't count as the crystal's values. States within 0.3 eV of the valence-band top: 98% Ce 4f and 1% Ce 5d. The highest filled state itself is 100% Ce 4f. States within 0.3 eV of the conduction-band bottom: 97% Ce 4f, 1% Ce 5d, 1% I 5p and 1% Cl 3p. The lowest empty state itself is 98% Ce 4f and 1% Ce 5d. The analysis covers only Ce 5d, Ce 4f, H 1s, I 5p and Cl 3p, so any other shell, such as the s of Ce, counts among the other orbitals, however large its part. The other spin's edge lies 1.78 eV below the top and 0.63 eV above the bottom. The top and the bottom have the same spin.", "The remaining notes are on the crystal's structure and ground state.", "The magnetic order is undecided, since the lowest states are too close to rank with confidence.", "The magnetic order is in doubt, since the runs that ranked the orders may have filled the orbitals differently."]}, "run_times": {"this_property": ["Our DFT code, r²SCAN+rVV10 single point with density of states, 2 runs (8 atoms, 1,024-point k-mesh for the density of states, spin-polarised): 45 s (192 k-points) and 57 s (432 k-points) on 16 vCPUs (Intel Xeon)."]}}